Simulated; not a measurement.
{"formula": "KCeTe4", "space_group": "P4/nbm", "property": "a calculation that gave no result", "of": {"calculation": "a fit to the energies of spin orders", "settings": {"transition": "Curie"}}, "method": {"name": "a fit to the energies of spin orders, for the crystal as relaxed in r²SCAN+rVV10", "program": "The DFT code for the ground state"}, "notes": ["The remaining notes are on the crystal's structure and ground state.", "r²SCAN leaves the 4f electron of trivalent Ce at the Fermi level, which can make an insulator a metal. A partly filled 4f shell has several states in r²SCAN, and a calculation can end in one that is up to 0.1 eV per atom above the lowest.", "The ground state leaves out spin–orbit coupling, which may narrow or close its gap.", "Beside the open 4f shell of trivalent Ce, Eu or Yb, the gap in r²SCAN+rVV10 usually opens at the 4f levels, and was 4 to 8 times too narrow in our tests on five oxides.", "r²SCAN+rVV10 can choose the wrong magnetic order, or give one to a crystal that really has none."], "caution": "The crystal's structure or ground state is in some doubt; see the notes after the results.", "structure": {"origin_choice": 2, "cell": {"a": 6.948, "c": 8.696}, "sites": [["K", "2a", 0.25, 0.25, 0], ["Ce", "2b", 0.25, 0.25, 0.5], ["Te", "8m", 0.1079, 0.8921, 0.2801]], "relaxed_in": "r²SCAN+rVV10", "starting_structure": "a calculated one from the Open Quantum Materials Database"}, "ground_state": {"method": "r²SCAN+rVV10", "program": "dft", "energy_above_hull_meV_per_atom": 8, "magnetic_order": "ferromagnetic", "kind_of_order_is_decided_in_this_method": false}, "notes_on_the_results": {"notes": ["The calculation in r²SCAN+rVV10 gave no ordering temperature. The couplings were to be fitted to the energies of collinear orders. 11 runs were made, in cells of up to 24 atoms, of which 4 are left out, for moments that changed their sizes or directions. The k-meshes have 27 to 54 points. That leaves too few to fix the couplings, so there are no values. Spins that turn over or change size with their order don't follow a Heisenberg model.", "The remaining notes are on the crystal's structure and ground state.", "The magnetic order is undecided, since the lowest states are too close to rank with confidence."]}, "run_times": {"this_calculation": ["r²SCAN+rVV10 single point, 9 runs (24 atoms, spin-polarised): from 49 s to 11 min (both of those: 32 k-points) on 16 vCPUs (Intel Xeon), summing to 34 min.", "r²SCAN+rVV10 single point, 2 runs (12 atoms, 54 k-points, spin-polarised): 3.0 to 3.9 min each on 4 vCPUs (Intel Xeon).", "Together these used 9.6 vCPU-hours."]}}